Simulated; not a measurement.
{"material": "amorphous Ge₃₁Se₆₉", "family": "infrared chalcogenide glasses", "design": {"base": "Se", "second": "Ge", "second_percent": 31, "third": null, "third_percent": 0, "fourth": null, "fourth_percent": 0}, "nominal_atomic_percent": {"Ge": 31.0, "Se": 69.0}, "method": "One cell of this glass, which learned potentials quenched from the melt and DFT then relaxed. One cell's values scatter about the glass's. The melts were cooled under a load, which was chosen to bring six trial glasses near their measured densities. So fast a quench leaves more disorder than a real glass has, and the composition may really crystallise or unmix. VASP then calculated the cells in r²SCAN+rVV10 at one k-point, without spin. A cell counts as relaxed if no force is over 0.15 eV/Å. A learned potential proposes how the ions follow a strain or a field, and directions in which it slides are pinned. That can leave one cell's modulus a fifth too high. The moduli are Voigt's averages, an upper bound. Neighbours are counted within 0.4 Å of the sum of their covalent radii but not across four-membered rings, and their means are over the atoms. The mean bond length averages each kind of bond's median. The formation energy is from the elements' crystals and molecules, whose runs had their own cutoff and k-meshes, with no correction. The electrons' responses are plain r²SCAN's. The spectrum is of independent electrons on a finer mesh, with the empty bands raised by HSE06's shift. Tauc's line is fitted where α is 100,000 to 400,000 per cm. The index is at 1550 nm, from that spectrum alone. The index leaves out the defects' absorption, below the Tauc gap or under 0.25 eV in r²SCAN. A nearly gapless cell's index can be a fifth from the others'.", "check_against_measurements": {"summary": "Against measurements on chalcogenide films and glasses, this method's mean error, and its root-mean-square error in a change, were: density 3% low and 4% (32 cases, and 1 with no value); Young's modulus 14% low and 20% (32 cases); index 7% high and 11% (18 cases); dielectric constant κ 4% high and 24% (8 cases, and 2 with no value); Tauc gap 22% low and 29% (27 cases). Over amorphous materials of all sorts, they were 1% high and 2% for 50 bond lengths, and 1% high and 13% for 53 coordination numbers. Between like materials the Tauc gap did no better than predicting no change. There were too few cases to judge dielectric constant κ. No formation energy or thermal conductivity was compared.", "properties": {"density": {"bar": "met", "least_change_taken_as_resolved": "10%"}, "Young's modulus": {"bar": "missed, with an error in a change of 20%, against a bar of 13% and 44% for predicting no change", "least_change_taken_as_resolved": "22%"}, "refractive index": {"bar": "missed, with an error in a change of 11%, against a bar of 3.5% and 22% for predicting no change", "least_change_taken_as_resolved": "13%"}, "mean bond length": {"bar": "missed, with an error in a change of 2.7% among films, against a bar of 2% and 22% for predicting no change", "least_change_taken_as_resolved": "4%"}, "mean coordination number": {"bar": "missed, with an error in a change of 13% (15% among films), against a bar of 10% and 69% for predicting no change", "least_change_taken_as_resolved": "17%"}}, "failed": {"Tauc gap, between like materials": "an error in a change of 29%, against a bar of 9% and 24% for predicting no change"}}, "atoms_in_the_cell": {"Ge": 31, "Se": 69}, "density_g_per_cm3": 4.23, "youngs_modulus_gpa": 19.047, "mean_coordination": 2.62, "mean_bond_length_angstrom": 2.377, "formation_energy_ev_per_atom": -0.18, "bulk_modulus_gpa": 12.876, "shear_modulus_gpa": 7.598, "failures": [], "structure_from_the_learned_potential": {"cubic_cell_side_angstrom": 14.447, "positions_angstrom": {"Ge": [[7.237, 9.309, 0.336], [10.391, 1.034, 7.391], [5.322, 5.409, 5.96], [0.039, 8.141, 12.971], [7.589, 13.071, 7.471], [6.682, 6.046, 2.19], [12.185, 12.956, 13.207], [8.18, 5.676, 13.765], [12.694, 10.043, 7.702], [4.486, 6.962, 9.278], [13.912, 10.752, 1.204], [5.454, 9.289, 3.55], [1.642, 9.413, 3.82], [13.598, 2.986, 6.938], [6.775, 14.041, 4.116], [13.373, 11.233, 10.42], [10.466, 10.985, 0.891], [10.554, 3.671, 5.115], [12.943, 5.05, 12.272], [3.358, 0.792, 9.176], [3.566, 3.757, 1.052], [4.322, 1.263, 12.663], [13.242, 2.224, 3.402], [0.012, 4.051, 0.334], [2.547, 4.176, 7.996], [5.134, 0.588, 1.732], [8.218, 4.333, 7.684], [2.553, 9.178, 11.348], [0.313, 12.445, 5.756], [9.55, 5.161, 11.057], [5.987, 9.624, 11.294]], "Se": [[1.73, 10.78, 1.902], [8.97, 6.193, 9.013], [13.211, 7.179, 11.235], [12.289, 7.832, 6.99], [8.672, 5.028, 5.387], [5.639, 10.571, 1.519], [3.527, 7.956, 3.694], [6.252, 12.487, 9.326], [4.37, 3.624, 13.265], [1.994, 10.723, 5.768], [11.548, 3.859, 3.001], [7.732, 4.024, 12.156], [5.332, 1.187, 10.491], [5.441, 10.712, 5.515], [2.186, 0.247, 12.465], [12.442, 5.317, 0.145], [2.7, 8.548, 9.089], [0.502, 3.822, 12.479], [1.536, 1.467, 10.556], [3.026, 1.635, 1.917], [0.523, 10.386, 12.169], [9.139, 13.006, 0.883], [3.578, 4.893, 10.003], [9.872, 13.226, 8.012], [8.562, 12.433, 3.901], [7.759, 10.292, 12.713], [14.331, 7.811, 3.893], [11.207, 10.817, 13.089], [7.115, 1.467, 2.746], [14.422, 7.291, 6.19], [13.015, 13.502, 11.032], [0.868, 13.827, 7.631], [4.979, 4.578, 2.855], [13.379, 8.479, 0.573], [6.174, 7.072, 0.003], [0.456, 2.925, 4.954], [2.823, 5.526, 6.149], [12.039, 10.926, 2.674], [1.736, 5.242, 1.446], [7.182, 7.684, 3.857], [9.919, 1.377, 5.11], [11.799, 4.488, 6.907], [5.76, 7.294, 11.298], [0.333, 10.549, 8.683], [7.763, 11.143, 5.816], [9.29, 9.025, 1.486], [4.097, 10.861, 11.977], [6.74, 10.153, 9.119], [11.346, 10.257, 9.699], [8.678, 4.947, 1.525], [0.297, 4.006, 8.744], [3.052, 13.033, 8.325], [9.072, 2.373, 8.826], [14.146, 12.836, 0.089], [5.723, 14.331, 13.983], [5.998, 3.66, 7.611], [12.503, 0.018, 3.923], [10.586, 0.039, 14.147], [4.707, 13.263, 3.264], [5.819, 7.363, 7.408], [12.478, 11.692, 6.013], [14.118, 1.886, 1.22], [2.321, 7.471, 12.994], [0.214, 13.504, 3.62], [12.723, 0.945, 7.862], [6.525, 0.367, 6.356], [9.836, 6.93, 12.668], [11.477, 3.763, 10.954], [3.27, 2.064, 7.194]]}}, "structure_relaxed_by_dft": {"cubic_cell_side_angstrom": 14.459, "positions_angstrom": {"Ge": [[7.325, 9.341, 0.362], [10.348, 0.975, 7.427], [5.345, 5.363, 5.939], [14.437, 8.149, 12.971], [7.629, 12.851, 7.481], [6.668, 6.1, 2.238], [12.105, 13.284, 13.036], [8.201, 5.634, 13.812], [12.653, 9.996, 7.647], [4.508, 6.873, 9.326], [13.855, 10.88, 1.078], [5.531, 9.388, 3.548], [1.687, 9.575, 3.698], [13.568, 2.982, 6.96], [6.849, 13.878, 4.037], [13.425, 11.146, 10.339], [10.399, 11.285, 0.915], [10.511, 3.629, 5.126], [12.968, 5.033, 12.295], [3.367, 0.761, 9.241], [3.597, 3.831, 1.108], [4.362, 1.369, 12.705], [13.224, 2.206, 3.437], [14.45, 4.055, 0.409], [2.542, 4.117, 7.962], [5.149, 0.612, 1.738], [8.168, 4.281, 7.696], [2.554, 9.104, 11.406], [0.339, 12.476, 5.826], [9.592, 5.126, 11.067], [5.953, 9.547, 11.367]], "Se": [[1.69, 10.859, 1.724], [8.799, 6.16, 9.098], [13.22, 7.132, 11.21], [12.273, 7.815, 6.818], [8.684, 5.066, 5.425], [5.703, 10.617, 1.485], [3.555, 8.092, 3.645], [6.296, 12.399, 9.428], [4.458, 3.726, 13.344], [2.078, 10.83, 5.676], [11.491, 3.779, 2.994], [7.864, 3.918, 12.25], [5.342, 1.247, 10.514], [5.513, 10.713, 5.557], [2.202, 0.392, 12.56], [12.427, 5.318, 0.141], [2.784, 8.514, 9.139], [0.517, 3.823, 12.569], [1.56, 1.505, 10.593], [3.044, 1.675, 1.907], [0.54, 10.363, 12.151], [9.259, 13.312, 1.39], [3.534, 4.82, 10.003], [9.865, 13.238, 8.189], [8.681, 12.425, 3.628], [7.782, 10.22, 12.694], [14.386, 7.954, 3.786], [11.059, 11.129, 13.115], [7.063, 1.481, 2.867], [14.443, 7.379, 6.074], [13.143, 13.408, 10.833], [0.839, 13.715, 7.827], [4.912, 4.733, 2.989], [13.269, 8.601, 0.495], [6.224, 7.071, 0.036], [0.414, 2.961, 4.976], [2.849, 5.438, 6.092], [12.063, 10.975, 2.633], [1.715, 5.266, 1.511], [7.251, 7.761, 3.842], [9.86, 1.336, 5.143], [11.765, 4.48, 6.902], [5.693, 7.2, 11.388], [0.311, 10.294, 8.613], [7.816, 10.836, 6.181], [9.405, 9.154, 1.437], [4.08, 10.752, 12.149], [6.626, 10.049, 9.17], [11.364, 10.159, 9.699], [8.584, 4.867, 1.567], [0.277, 4.094, 8.69], [3.052, 12.968, 8.497], [9.052, 2.359, 8.857], [14.088, 12.937, 14.416], [5.791, 14.449, 13.988], [5.975, 3.54, 7.519], [12.512, 14.45, 3.949], [10.823, 0.588, 13.453], [4.704, 13.233, 3.188], [5.786, 7.306, 7.428], [12.524, 11.679, 5.982], [14.132, 1.878, 1.273], [2.246, 7.411, 13.052], [0.241, 13.553, 3.705], [12.708, 0.936, 7.868], [6.532, 0.087, 6.305], [9.873, 6.884, 12.711], [11.546, 3.784, 10.884], [3.215, 1.971, 7.211]]}}, "run_times": ["melt and quench on a learned NEP in LAMMPS, and an anneal on PET-MAD-S 1.6, 6 runs (100 atoms): 1,072 to 1,331 s each on 4 vCPUs (AMD EPYC).", "r²SCAN+rVV10 relaxation in VASP, 6 runs (100 atoms): 404 to 2,516 s each on 16 vCPUs (AMD EPYC, Intel Xeon).", "r²SCAN response to a field in VASP, 4 runs (100 atoms): 1,483 to 2,771 s each on 16 vCPUs (AMD EPYC, Intel Xeon).", "r²SCAN+rVV10 force constants in VASP, 4 runs (100 atoms): 458 to 1,338 s each on 16 vCPUs (AMD EPYC, Intel Xeon).", "r²SCAN+rVV10 elastic constants in VASP, 6 runs (100 atoms): 740 to 1,268 s each on 16 vCPUs (AMD EPYC, Intel Xeon).", "HSE06 levels in VASP, 4 runs (100 atoms): 149 to 233 s each on 16 vCPUs (AMD EPYC).", "r²SCAN optical spectrum in VASP, 4 runs (100 atoms): 504 to 876 s each on 16 vCPUs (AMD EPYC, Intel Xeon)."]}